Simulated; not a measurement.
{"formula": "RhAu3Zn4", "space_group": "P4/mmm", "property": "relaxed structure and formation energy", "method": {"name": "r²SCAN", "program": "dft", "known_error": "On alloys and other crystals with few anions or none in our tests, it missed measured formation enthalpies by 0.05 eV per atom and volumes by 1.5% on average. Its competing phases and elements may have used any of our builds. Put on one zero, their energies agreed within 0.13 meV per atom in nine of ten, but about one magnetic run in fifty ended in another state."}, "notes": ["A learned potential took the relaxation's first steps, and DFT finished it. No distortion of lower symmetry was looked for, except any that an order of spins or orbitals brings, so the crystal may be unstable against one.", "The values with spin–orbit coupling rest on a further run, with no atom moved. All the others leave it out.", "The hull is built from a list of measured and predicted phases of these elements, in the same method. Most of those were relaxed by a learned potential and then loosely by DFT, which in a few left the potential's cell as it was.", "In our tests the cohesive energies of 22 transition metals missed by 0.4 eV per atom on average, and a compound carries its elements' errors in proportion.", "The states at the Fermi level are averaged over about 0.1 eV.", "A label such as Au1 counts that element's sites, in the structure's order.", "The formation energy is relative to fcc Rh, fcc Au and hcp Zn.", "Our list of phases has no other structure of this formula, so none was compared."], "values": {"formation_energy_eV_per_atom": -0.296, "energy_above_hull_meV_per_atom": 23, "cohesive_energy_eV_per_atom": 3.0, "band_gap_eV": 0.0, "states_at_fermi_level_per_eV_per_atom": 0.24, "unenhanced_sommerfeld_coefficient_mJ_per_K2_per_mol_of_atoms": 0.56, "density_g_per_cm3": 13.22, "volume_Å3_per_atom": 15.0, "magnetic_order": "none", "formation_energy_with_spin_orbit_eV_per_atom": -0.301, "band_gap_with_spin_orbit_eV": 0.0, "states_at_fermi_level_with_spin_orbit_per_eV_per_atom": 0.24, "dimensions_of_bonding": 3, "is_polar": false, "nearest_neighbours_Å": {"Rh–Zn": 2.59, "Au–Zn": 2.72}, "neighbours": {"Rh": "8 Zn at 2.59 Å, 2 Au at 3.00 Å and 4 Rh at 3.10 Å", "Au1": "8 Zn at 2.72 Å and 4 Au at 3.10 Å", "Au2": "8 Zn at 2.73 Å, 1 Rh at 3.00 Å and 4 Au at 3.10 Å", "Zn1": "4 Rh at 2.59 Å, 4 Au at 2.73 Å and 5 Zn (1 at 2.76 and 4 at 3.10 Å)", "Zn2": "8 Au (4 at 2.72 and 4 at 2.73 Å) and 4 Zn at 3.10 Å"}, "lowest_mixture_of_other_formulas": [{"formula": "RhAuZn2", "space_group": "P4/mmm", "share_of_atoms": 0.5, "formation_energy_eV_per_atom": -0.406, "structure_is_from": "OQMD"}, {"formula": "AuZn", "space_group": "P2_13", "share_of_atoms": 0.5, "formation_energy_eV_per_atom": -0.232, "structure_is_by_analogy": true}], "energy_above_that_mixture_meV_per_atom": 23}, "structure": {"cell": {"a": 3.1, "c": 12.489}, "sites": [["Rh", "1a", 0, 0, 0], ["Au", "1b", 0, 0, 0.5], ["Au", "2g", 0, 0, 0.2405], ["Zn", "2h", 0.5, 0.5, 0.1107], ["Zn", "2h", 0.5, 0.5, 0.3705]], "relaxed_in": "r²SCAN", "before_relaxation": {"source": "a calculated one from the Alexandria database", "space_group": "P4/mmm", "cell": {"a": 3.17, "c": 12.402}, "sites": [["Rh", "1a", 0, 0, 0], ["Au", "1b", 0, 0, 0.5], ["Au", "2g", 0, 0, 0.2412], ["Zn", "2h", 0.5, 0.5, 0.1117], ["Zn", "2h", 0.5, 0.5, 0.3707]]}}, "notes_on_the_results": {"notes": ["The AuZn in the mixture lies 10 meV per atom below a measured form, which is in space group Pm-3m (COD 1510322).", "No lower state came from starting with parallel or opposed spins."]}, "run_times": {"relaxation_and_ground_state": ["The learned potential PET-MAD, first guess at the structure, which DFT may not use (8 atoms): 14 s on 4 vCPUs (AMD EPYC).", "r²SCAN single point, 9 runs: from 7 s (8 atoms, 256 k-points, light settings) to 28 s (16 atoms, 128 k-points, spin-polarised, light settings) on 4 vCPUs (AMD EPYC), summing to 2.4 min.", "r²SCAN single point (16 atoms, 128 k-points, spin-polarised, light settings): 14 s on 16 vCPUs (AMD EPYC).", "r²SCAN relaxation (8 atoms, 288 k-points, 6 steps): 17 s on 4 vCPUs (AMD EPYC).", "r²SCAN relaxation (8 atoms, 726 k-points, 4 steps): 12 s on 16 vCPUs (AMD EPYC).", "r²SCAN single point with band energies (8 atoms, 392 k-points, bands at 198 k-points): 25 s on 4 vCPUs (AMD EPYC).", "r²SCAN single point with density of states (8 atoms, 200 k-points, 1,600-point k-mesh for the density of states): 19 s on 4 vCPUs (AMD EPYC).", "r²SCAN+SOC single point with density of states (8 atoms, 200 k-points, 1,600-point k-mesh for the density of states): 22 s on 16 vCPUs (AMD EPYC).", "Together these used 27 vCPU-minutes."]}}